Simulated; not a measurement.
{"material": "Ru(0001) on Al₂O₃(01−12) (corundum structure)", "family": "metal films on oxides and halides", "design": {"metal": "Ru(0001)", "substrate": "Al2O3(01-12)"}, "interface": "Ru(0001) on Al₂O₃(01−12) (corundum structure)", "metal_structure": "hcp", "model": "A clean film on a clean face, at 0 K. It is strained to a common cell with at least six of its atoms to a layer, and never to a smaller one or a multiple of that, even where the two lattices match, so it usually meets the face at many different sites. The work of adhesion is the work to part them, or twice the metal's surface energy if that is less. The contact angle follows from it by the Young–Dupré equation.", "method": "r²SCAN+rVV10 with PAW at 450 eV, in the DFT code. The learned potential PET-MAD searched for the face's reconstruction and the film's placing, and DFT relaxed the lowest that it found, with the ceramic's lower half held and the film's outer layers rigid. There is no dipole correction. Each material's crystal and surface energy, and an insulator's band edges, were calculated once beforehand, and aren't among this design's timed runs.", "check_against_measurements": {"summary": "The work of adhesion was compared with published wetting, mostly read at second hand (Harding 1970, Ogino 1973, Li 1992, Gladkikh 2015, and others). Nearly all is of liquid drops, whose works were divided by 0.78, the median ratio of the liquids' measured tensions to the calculated surface energies. On 46 pairs, changes were 0.73 J/m² off, against 0.84 for predicting none, but changes of substrate alone were no better than predicting none, and Fe, Co and Ni on silica came out about 1 J/m² too low. So the least change is supported only for a change of metal. A single contact angle, fitted to all pairs, does better, at 0.60. Pairs that reacted in the laboratory were left out, though some are allowed here, such as Ti on MgO. The angle was not scored, and the height and the barrier are unchecked. Three pairs that were found later, on Y₂O₃ and BaTiO₃, were missed by 0.4 to 0.6 J/m², and leave those figures nearly as they are. Only 16 of the listed crystals were compared, so the rest are unchecked, as are films of Sb, Bi and compounds.", "properties": {"work of adhesion": {"bar": "missed, with an error in a change of 0.73 J/m² where at most 0.45 was allowed, and 73% of signs right where 80% were needed", "least_change_taken_as_resolved": "0.8 J/m²"}}, "failed": {"a work of adhesion's change between two substrates": "an error in a change of 0.68 J/m², against a bar of 0.45 and 0.60 for predicting no change"}}, "work_of_adhesion_J_per_m2": 1.61, "work_to_part_J_per_m2": 1.61, "work_to_part_before_sides_relax_J_per_m2": 2.11, "work_to_part_by_PET_MAD_J_per_m2": 0.97, "given_back_as_sides_relax_J_per_m2": {"film": 0.1, "ceramic": 0.39}, "contact_angle_degrees": 120, "metal_surface_energy_J_per_m2": 3.24, "ceramic_surface_energy_mean_of_both_faces_J_per_m2": 2.17, "first_layer_above_highest_ceramic_atom_angstrom": 2.06, "first_layer_to_nearest_ceramic_atom": {"Ru–O": {"least_angstrom": 2.19, "mean_angstrom": 2.57, "film_atoms": 15, "film_atoms_near_the_least": 8, "near_means_within_angstrom": 0.35}, "Ru–Al": {"least_angstrom": 2.56, "mean_angstrom": 2.83, "film_atoms": 15, "film_atoms_near_the_least": 11, "near_means_within_angstrom": 0.35}}, "in_the_top_angstrom_of_a_cell_of_the_bare_face": "4 O and 2 Al", "area_angstrom2": 97.3, "film_principal_strains": [0.059, -0.0263], "angle_as_laid_between_film_shortest_in_plane_bond_and_face_shortest_repeat_degrees": 15.1, "k_mesh": [3, 3, 1], "electron_barrier_with_HSE06_edges_eV": 4.19, "ceramic_HSE06_gap_on_its_mesh_eV": 8.16, "barrier_range_over_the_middle_atoms_eV": 0.21, "barrier_definition": "The bulk's HSE06 conduction edge, lined up on the electrostatic potential at the slab's middle atoms, less the slab's r²SCAN+rVV10 Fermi level. The range is the span of those atoms' line-ups. That span is between single sites of a thin, relaxed slab, and isn't the mean's error. In 173 test designs the innermost atoms alone moved the mean by at most about 0.25 eV.", "bulk_HSE06_and_r2SCAN_edges_seconds_on_16_CPUs": 27, "structure_relaxed_by_PET_MAD": {"cell_angstrom": [[9.504, 0.0, 0.0], [0.0, 10.241, 0.0], [0.0, 0.0, 28.498]], "elements": ["O", "O", "O", "O", "O", "O", "O", "O", "Al", "Al", "Al", "Al", "Al", "Al", "Al", "Al", "O", "O", "O", "O", "O", "O", "O", "O", "Al", "Al", "Al", "Al", "Al", "Al", "Al", "Al", "O", "O", "O", "O", "O", "O", "O", "O", "O", "O", "O", "O", "O", "O", "O", "O", "Al", "Al", "Al", "Al", "Al", "Al", "Al", "Al", "O", "O", "O", "O", "O", "O", "O", "O", "Al", "Al", "Al", "Al", "Al", "Al", "Al", "Al", "O", "O", "O", "O", "O", "O", "O", "O", "O", "O", "O", "O", "O", "O", "O", "O", "Al", "Al", "Al", "Al", "Al", "Al", "Al", "Al", "O", "O", "O", "O", "O", "O", "O", "O", "Al", "Al", "Al", "Al", "Al", "Al", "Al", "Al", "O", "O", "O", "O", "O", "O", "O", "O", "Ru", "Ru", "Ru", "Ru", "Ru", "Ru", "Ru", "Ru", "Ru", "Ru", "Ru", "Ru", "Ru", "Ru", "Ru", "Ru", "Ru", "Ru", "Ru", "Ru", "Ru", "Ru", "Ru", "Ru", "Ru", "Ru", "Ru", "Ru", "Ru", "Ru", "Ru", "Ru", "Ru", "Ru", "Ru", "Ru", "Ru", "Ru", "Ru", "Ru", "Ru", "Ru", "Ru", "Ru", "Ru", "Ru", "Ru", "Ru", "Ru", "Ru", "Ru", "Ru", "Ru", "Ru", "Ru", "Ru", "Ru", "Ru", "Ru", "Ru"], "positions_angstrom": [[1.61, 4.013, 5.5], [1.61, 9.134, 5.5], [6.362, 4.013, 5.5], [6.362, 9.134, 5.5], [0.765, 1.453, 5.5], [0.765, 6.573, 5.5], [5.517, 1.453, 5.5], [5.517, 6.573, 5.5], [2.241, 0.559, 5.905], [2.241, 5.68, 5.905], [6.993, 0.559, 5.905], [6.993, 5.68, 5.905], [0.134, 3.12, 5.905], [0.134, 8.24, 5.905], [4.886, 3.12, 5.905], [4.886, 8.24, 5.905], [3.822, 4.595, 6.42], [3.822, 9.716, 6.42], [8.574, 4.595, 6.42], [8.574, 9.716, 6.42], [3.305, 2.035, 6.42], [3.305, 7.155, 6.42], [8.057, 2.035, 6.42], [8.057, 7.155, 6.42], [2.391, 3.477, 7.186], [2.391, 8.597, 7.186], [7.143, 3.477, 7.186], [7.143, 8.597, 7.186], [9.488, 0.916, 7.186], [9.488, 6.037, 7.186], [4.736, 0.916, 7.186], [4.736, 6.037, 7.186], [1.642, 0.176, 7.635], [1.642, 5.297, 7.635], [6.394, 0.176, 7.635], [6.394, 5.297, 7.635], [0.733, 2.736, 7.635], [0.733, 7.857, 7.635], [5.485, 2.736, 7.635], [5.485, 7.857, 7.635], [4.014, 1.002, 8.912], [4.014, 6.122, 8.912], [8.766, 1.002, 8.912], [8.766, 6.122, 8.912], [3.113, 3.562, 8.912], [3.113, 8.683, 8.912], [7.866, 3.562, 8.912], [7.866, 8.683, 8.912], [0.002, 2.791, 9.304], [0.002, 7.911, 9.304], [4.754, 2.791, 9.304], [4.754, 7.911, 9.304], [2.374, 0.23, 9.304], [2.374, 5.351, 9.304], [7.126, 0.23, 9.304], [7.126, 5.351, 9.304], [1.456, 1.672, 9.998], [1.456, 6.793, 9.998], [6.208, 1.672, 9.998], [6.208, 6.793, 9.998], [0.92, 4.233, 9.998], [0.92, 9.353, 9.998], [5.672, 4.233, 9.998], [5.672, 9.353, 9.998], [0.004, 0.551, 10.695], [0.006, 5.674, 10.69], [4.748, 0.559, 10.699], [4.75, 5.68, 10.702], [2.372, 3.114, 10.7], [2.374, 8.232, 10.696], [7.131, 3.115, 10.69], [7.126, 8.242, 10.696], [4.016, 2.352, 11.077], [4.021, 7.467, 11.08], [8.777, 2.34, 11.074], [8.774, 7.472, 11.068], [3.108, 4.903, 11.082], [3.108, 10.02, 11.083], [7.863, 4.911, 11.058], [7.856, 10.034, 11.077], [1.665, 3.167, 12.419], [1.659, 8.274, 12.395], [6.41, 3.218, 12.381], [6.399, 8.337, 12.399], [0.721, 0.6, 12.399], [0.731, 5.726, 12.391], [5.463, 0.663, 12.398], [5.464, 5.778, 12.42], [2.371, 4.968, 12.792], [2.364, 10.072, 12.795], [7.12, 5.01, 12.746], [7.104, 10.156, 12.773], [9.521, 2.397, 12.779], [9.509, 7.534, 12.77], [4.766, 2.463, 12.773], [4.759, 7.576, 12.787], [3.814, 3.881, 13.541], [3.818, 8.982, 13.55], [8.599, 3.84, 13.495], [8.566, 8.985, 13.527], [3.297, 1.282, 13.55], [3.307, 6.411, 13.564], [8.067, 1.312, 13.542], [8.051, 6.439, 13.47], [2.354, 2.743, 14.225], [2.338, 7.846, 14.232], [7.131, 2.822, 14.202], [7.134, 7.949, 14.164], [0.014, 0.186, 14.227], [-0.016, 5.315, 14.178], [4.754, 0.256, 14.216], [4.801, 5.353, 14.225], [1.552, 4.44, 14.575], [1.565, 9.503, 14.507], [6.454, 4.564, 14.48], [6.35, 9.685, 14.491], [0.815, 1.828, 14.522], [0.71, 6.996, 14.509], [5.508, 2.033, 14.481], [5.548, 7.119, 14.577], [7.286, 4.658, 16.546], [9.272, 6.81, 16.564], [8.593, 9.47, 16.703], [7.967, 12.218, 16.7], [11.808, 6.02, 16.682], [11.134, 8.951, 16.626], [10.491, 11.623, 16.662], [9.908, 4.08, 16.656], [14.274, 5.363, 16.814], [13.682, 8.031, 16.62], [13.024, 10.897, 16.686], [12.427, 3.327, 16.751], [16.155, 7.352, 16.666], [15.598, 10.075, 16.628], [14.926, 12.759, 16.61], [8.388, 3.555, 18.672], [10.254, 5.579, 18.702], [9.655, 8.284, 18.712], [9.023, 11.003, 18.75], [12.798, 4.89, 18.795], [12.179, 7.642, 18.663], [11.54, 10.35, 18.73], [10.898, 13.056, 18.758], [15.37, 4.112, 18.72], [14.702, 6.953, 18.795], [14.074, 9.642, 18.694], [13.465, 12.392, 18.73], [7.751, 6.231, 18.658], [7.097, 8.933, 18.731], [15.975, 11.672, 18.703], [7.328, 4.666, 20.871], [9.228, 6.714, 20.871], [8.595, 9.445, 20.871], [7.961, 12.176, 20.871], [11.763, 6.032, 20.871], [11.129, 8.763, 20.871], [10.496, 11.494, 20.871], [9.862, 3.984, 20.871], [14.297, 5.349, 20.871], [13.664, 8.08, 20.871], [13.03, 10.811, 20.871], [12.397, 3.301, 20.871], [16.198, 7.397, 20.871], [15.565, 10.128, 20.871], [14.931, 12.859, 20.871], [8.384, 3.528, 22.998], [10.285, 5.577, 22.998], [9.651, 8.308, 22.998], [9.017, 11.038, 22.998], [12.819, 4.894, 22.998], [12.185, 7.625, 22.998], [11.552, 10.356, 22.998], [10.918, 13.087, 22.998], [15.354, 4.211, 22.998], [14.72, 6.942, 22.998], [14.086, 9.673, 22.998], [13.453, 12.404, 22.998], [7.75, 6.259, 22.998], [7.116, 8.99, 22.998], [15.987, 11.721, 22.998]]}, "structure_relaxed_by_DFT": {"cell_angstrom": [[9.504, 0.0, 0.0], [0.0, 10.241, 0.0], [0.0, 0.0, 28.498]], "elements": ["O", "O", "O", "O", "O", "O", "O", "O", "Al", "Al", "Al", "Al", "Al", "Al", "Al", "Al", "O", "O", "O", "O", "O", "O", "O", "O", "Al", "Al", "Al", "Al", "Al", "Al", "Al", "Al", "O", "O", "O", "O", "O", "O", "O", "O", "O", "O", "O", "O", "O", "O", "O", "O", "Al", "Al", "Al", "Al", "Al", "Al", "Al", "Al", "O", "O", "O", "O", "O", "O", "O", "O", "Al", "Al", "Al", "Al", "Al", "Al", "Al", "Al", "O", "O", "O", "O", "O", "O", "O", "O", "O", "O", "O", "O", "O", "O", "O", "O", "Al", "Al", "Al", "Al", "Al", "Al", "Al", "Al", "O", "O", "O", "O", "O", "O", "O", "O", "Al", "Al", "Al", "Al", "Al", "Al", "Al", "Al", "O", "O", "O", "O", "O", "O", "O", "O", "Ru", "Ru", "Ru", "Ru", "Ru", "Ru", "Ru", "Ru", "Ru", "Ru", "Ru", "Ru", "Ru", "Ru", "Ru", "Ru", "Ru", "Ru", "Ru", "Ru", "Ru", "Ru", "Ru", "Ru", "Ru", "Ru", "Ru", "Ru", "Ru", "Ru", "Ru", "Ru", "Ru", "Ru", "Ru", "Ru", "Ru", "Ru", "Ru", "Ru", "Ru", "Ru", "Ru", "Ru", "Ru", "Ru", "Ru", "Ru", "Ru", "Ru", "Ru", "Ru", "Ru", "Ru", "Ru", "Ru", "Ru", "Ru", "Ru", "Ru"], "positions_angstrom": [[1.61, 4.013, 5.5], [1.61, 9.134, 5.5], [6.362, 4.013, 5.5], [6.362, 9.134, 5.5], [0.765, 1.453, 5.5], [0.765, 6.573, 5.5], [5.517, 1.453, 5.5], [5.517, 6.573, 5.5], [2.241, 0.559, 5.905], [2.241, 5.68, 5.905], [6.993, 0.559, 5.905], [6.993, 5.68, 5.905], [0.134, 3.12, 5.905], [0.134, 8.24, 5.905], [4.886, 3.12, 5.905], [4.886, 8.24, 5.905], [3.822, 4.595, 6.42], [3.822, 9.716, 6.42], [8.574, 4.595, 6.42], [8.574, 9.716, 6.42], [3.305, 2.035, 6.42], [3.305, 7.155, 6.42], [8.057, 2.035, 6.42], [8.057, 7.155, 6.42], [2.391, 3.477, 7.186], [2.391, 8.597, 7.186], [7.143, 3.477, 7.186], [7.143, 8.597, 7.186], [9.488, 0.916, 7.186], [9.488, 6.037, 7.186], [4.736, 0.916, 7.186], [4.736, 6.037, 7.186], [1.642, 0.176, 7.635], [1.642, 5.297, 7.635], [6.394, 0.176, 7.635], [6.394, 5.297, 7.635], [0.733, 2.736, 7.635], [0.733, 7.857, 7.635], [5.485, 2.736, 7.635], [5.485, 7.857, 7.635], [4.014, 1.002, 8.912], [4.014, 6.122, 8.912], [8.766, 1.002, 8.912], [8.766, 6.122, 8.912], [3.113, 3.562, 8.912], [3.113, 8.683, 8.912], [7.866, 3.562, 8.912], [7.866, 8.683, 8.912], [0.002, 2.791, 9.304], [0.002, 7.911, 9.304], [4.754, 2.791, 9.304], [4.754, 7.911, 9.304], [2.374, 0.23, 9.304], [2.374, 5.351, 9.304], [7.126, 0.23, 9.304], [7.126, 5.351, 9.304], [1.456, 1.672, 9.998], [1.456, 6.793, 9.998], [6.208, 1.672, 9.998], [6.208, 6.793, 9.998], [0.92, 4.233, 9.998], [0.92, 9.353, 9.998], [5.672, 4.233, 9.998], [5.672, 9.353, 9.998], [0.003, 0.551, 10.693], [0.005, 5.674, 10.69], [4.748, 0.557, 10.693], [4.752, 5.678, 10.701], [2.371, 3.113, 10.698], [2.375, 8.231, 10.692], [7.132, 3.115, 10.689], [7.126, 8.24, 10.694], [4.014, 2.35, 11.066], [4.019, 7.465, 11.072], [8.775, 2.34, 11.066], [8.773, 7.469, 11.062], [3.108, 4.904, 11.072], [3.107, 10.018, 11.072], [7.864, 4.913, 11.055], [7.858, 10.031, 11.068], [1.655, 3.176, 12.407], [1.654, 8.277, 12.387], [6.407, 3.221, 12.371], [6.398, 8.334, 12.389], [0.724, 0.604, 12.389], [0.735, 5.732, 12.387], [5.467, 0.66, 12.379], [5.466, 5.781, 12.414], [2.377, 4.966, 12.78], [2.367, 10.076, 12.781], [7.12, 5.008, 12.748], [7.107, 10.156, 12.763], [9.516, 2.401, 12.774], [9.504, 7.54, 12.763], [4.766, 2.461, 12.759], [4.76, 7.565, 12.778], [3.807, 3.877, 13.509], [3.822, 8.979, 13.525], [8.597, 3.853, 13.479], [8.57, 8.99, 13.506], [3.296, 1.28, 13.517], [3.305, 6.414, 13.541], [8.065, 1.32, 13.516], [8.051, 6.443, 13.465], [2.356, 2.738, 14.197], [2.336, 7.857, 14.187], [7.12, 2.82, 14.182], [7.124, 7.956, 14.142], [0.018, 0.193, 14.199], [-0.003, 5.323, 14.138], [4.764, 0.261, 14.177], [4.788, 5.34, 14.213], [1.554, 4.451, 14.574], [1.576, 9.522, 14.496], [6.443, 4.56, 14.472], [6.349, 9.687, 14.47], [0.806, 1.849, 14.507], [0.718, 7.006, 14.508], [5.507, 2.027, 14.456], [5.544, 7.128, 14.582], [7.264, 4.61, 16.546], [9.3, 6.818, 16.561], [8.594, 9.446, 16.665], [7.958, 12.164, 16.658], [11.784, 5.964, 16.653], [11.128, 8.942, 16.61], [10.496, 11.603, 16.643], [9.911, 4.043, 16.631], [14.27, 5.345, 16.778], [13.69, 8.006, 16.597], [13.019, 10.89, 16.653], [12.429, 3.325, 16.719], [16.159, 7.341, 16.642], [15.6, 10.09, 16.613], [14.924, 12.752, 16.589], [8.382, 3.504, 18.628], [10.256, 5.551, 18.668], [9.65, 8.276, 18.671], [9.002, 10.978, 18.709], [12.816, 4.873, 18.741], [12.169, 7.606, 18.624], [11.55, 10.33, 18.688], [10.901, 13.061, 18.707], [15.361, 4.134, 18.688], [14.703, 6.926, 18.742], [14.066, 9.629, 18.651], [13.443, 12.37, 18.68], [7.753, 6.222, 18.617], [7.107, 8.925, 18.684], [15.984, 11.674, 18.665], [7.323, 4.655, 20.782], [9.224, 6.703, 20.782], [8.59, 9.434, 20.782], [7.956, 12.165, 20.782], [11.758, 6.021, 20.782], [11.124, 8.752, 20.782], [10.491, 11.482, 20.782], [9.857, 3.972, 20.782], [14.292, 5.338, 20.782], [13.659, 8.069, 20.782], [13.025, 10.8, 20.782], [12.392, 3.29, 20.782], [16.193, 7.386, 20.782], [15.56, 10.117, 20.782], [14.926, 12.848, 20.782], [8.379, 3.517, 22.91], [10.28, 5.566, 22.91], [9.646, 8.296, 22.91], [9.012, 11.027, 22.91], [12.814, 4.883, 22.91], [12.18, 7.614, 22.91], [11.547, 10.345, 22.91], [10.913, 13.076, 22.91], [15.349, 4.2, 22.91], [14.715, 6.931, 22.91], [14.081, 9.662, 22.91], [13.448, 12.393, 22.91], [7.745, 6.248, 22.91], [7.112, 8.979, 22.91], [15.982, 11.71, 22.91]]}, "run_times": ["search of a film's placings with PET-MAD (180 atoms): 154 s on 16 vCPUs (AMD EPYC).", "r²SCAN+rVV10 relaxation of a slab, 5 runs (60 to 180 atoms): 36 to 1,036 s each on 16 vCPUs (AMD EPYC, Intel Xeon).", "r²SCAN+rVV10 levels of a slab (180 atoms): 182 s on 16 vCPUs (AMD EPYC)."]}